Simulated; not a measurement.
{"material": "amorphous SiO₂/largely crystalline HfO₂ with an oxide layer of 75% P and 25% In", "family": "dipole layers between amorphous silica and largely crystalline hafnia", "design": {"dopant": "P", "codopant": "In", "share": 25}, "added_cations_1e14_per_cm2": {"In": 1.81, "P": 5.44}, "method": "Learned potentials made this structure. NEP89 quenched the two films, and PET-MAD relaxed them, and then, with every mass set to 25 u, melted the middle of the stack at 5000 K, held it at 3200 K for 4.5 ps, cooled it to 1400 K in 9 ps and then to 100 K, and relaxed it. r²SCAN at 500 eV (PAW, Γ point, dipole correction) then relaxed it for up to 12 steps, towards 0.12 eV/Å. Atoms tagged 0 stayed where the potentials put them, and those tagged 2 moved as one body. The undoped stacks' and crystalline oxides' values were calculated beforehand in the DFT code, with the same PAW files. A threshold shift is the vacuum step of a blank, which is the same stack with a layer of HfO₂, less this stack's. In trials with P alone, no chain of bonds joined the silica to the hafnia in 3 of 16 cells. The shift of such a cell is that of two separate faces with the oxide between them, and not of a bonded gate stack.", "check_against_measurements": "This method missed its check: for six elements, differences between mean shifts were 0.32 V off, where 0.25 was allowed and predicting no change gives 0.44. That supports a large change's direction, and not its size. The other quantities are unchecked. No measured shift was compared for In. No measured shift was compared for P.", "limits": "There is no silicon channel, gate metal or fixed charge, and the layer was put at the interface by hand. The potentials have no explicit long-range electrostatics. PET-MAD's energies favour large dipoles more than r²SCAN's do, so it probably exaggerates differences between layers. The slab's free faces can set its gap. The melt's height is fixed by an assumed volume for each oxide, which the added thickness mostly repeats.", "note": "This is one small glass. Its step scatters from glass to glass by 0.6 to 1.2 V, depending on the layer, so only the mean of many is a prediction. A state's shares are as the DFT code divides it among the atoms, and another division would give other shares.", "zero_of_the_shifts": "The blank only adds HfO₂ to HfO₂, which should shift nothing, yet its vacuum step lies 0.26 ± 0.05 V from that of the stack with no layer, for an unknown cause. So the zero of these shifts is unsure by about that much, and those from the blank were mostly more negative than the measured ones.", "threshold_shift_of_all_cells_V": {"mean": -0.354, "standard_error": 0.098, "cells": 124, "mean_from_the_stack_with_no_layer": -0.081}, "r2SCAN": {"vacuum_step_hafnia_less_silica_eV": -1.548, "slab_gap_eV": 3.752, "highest_filled_state_shares": {"Si": 0.0, "O": 0.94, "Hf": 0.01, "P": 0.05, "In": 0.0}, "lowest_empty_state_shares": {"Si": 0.01, "O": 0.51, "Hf": 0.07, "P": 0.05, "In": 0.36}, "threshold_shift_V": 0.697, "largest_force_left_eV_per_angstrom": 0.098, "dopants": {"In": {"effective_coordination_number": 5.09, "oxygen_bond_angstrom": 2.142, "share_of_its_oxygens_on_Si": 0.0, "share_of_its_oxygens_on_Hf": 0.55}, "P": {"effective_coordination_number": 3.92, "oxygen_bond_angstrom": 1.541, "share_of_its_oxygens_on_Si": 0.17, "share_of_its_oxygens_on_Hf": 0.54}}, "Si_O_Si_bridges": 46, "oxygens_on_one_Si": 4, "O_O_bonds": 0}, "structure_from_the_learned_potentials": {"cell_angstrom": [10.5, 10.5, 30.0], "elements": "Si O Si O O O O O O Si O O O O Si Si O Si O Si O O O O Si O Si Si O O Si O O Si Si Si O O O Si O Si O O O Si Si Si Si O O O O O O O O O O O Si Si O O Si O O Si O O O O O O O Hf Hf O O Hf O O O Hf O O Hf O Hf O O Hf O Hf O O Hf Hf O O Hf O O Hf O O O O Hf Hf Hf O O O O O Hf O Hf O O O O O O O O Hf Hf O O O Hf Hf Hf O O O O O O Hf Hf O O O P P O O P O O P O O O O P O In O O O P In O O O O", "tags": "00010100001101010001111001111001111101100101001000011001000111011110001111212111112121212121211111221211212122221112212222211211122122121222122211111111111111111111111111", "positions_angstrom": [[9.522, 5.212, 6.432], [1.116, 10.161, 7.643], [8.882, 2.516, 6.426], [1.363, 9.836, 11.692], [2.77, 6.05, 5.6], [8.142, 3.262, 12.395], [8.828, 3.955, 5.649], [6.67, 3.954, 8.998], [2.35, 8.626, 5.718], [1.227, 9.735, 6.053], [0.28, 7.731, 12.989], [9.585, 5.465, 12.495], [7.623, 1.512, 6.159], [4.494, 8.318, 10.044], [9.323, 7.994, 6.372], [3.38, 4.421, 9.176], [2.025, 3.406, 5.338], [4.542, 7.228, 8.883], [2.175, 1.933, 7.388], [2.575, 0.31, 11.189], [7.348, 9.952, 11.04], [0.767, 1.882, 9.507], [2.354, 1.858, 11.583], [5.944, 7.46, 8.064], [6.15, 8.318, 6.684], [3.925, 10.171, 11.817], [9.367, 6.922, 13.102], [9.939, 8.18, 9.43], [2.737, 0.248, 9.56], [8.635, 5.38, 7.8], [1.447, 2.0, 5.931], [5.613, 8.282, 12.357], [6.179, 2.257, 10.985], [7.121, 8.877, 12.296], [9.328, 4.095, 11.712], [1.354, 2.819, 10.718], [1.71, 0.561, 5.21], [4.261, 3.1, 9.448], [8.839, 6.658, 14.629], [3.375, 7.465, 6.168], [9.518, 6.581, 5.59], [6.68, 2.623, 12.488], [7.717, 8.217, 6.264], [4.251, 5.757, 9.526], [3.365, 7.484, 7.794], [2.111, 4.739, 6.314], [1.269, 8.215, 11.786], [8.258, 4.146, 8.775], [6.875, 0.624, 7.325], [3.033, 4.495, 7.609], [9.944, 7.774, 7.878], [6.758, 3.287, 15.594], [0.19, 3.254, 11.723], [5.924, 9.937, 6.777], [8.842, 2.826, 8.023], [9.872, 9.801, 9.81], [4.935, 7.755, 5.713], [0.576, 4.932, 6.812], [10.242, 9.147, 5.684], [0.601, 7.583, 10.395], [8.237, 9.712, 9.67], [5.795, 2.668, 9.456], [5.98, 1.523, 8.317], [8.29, 8.057, 9.638], [4.209, 8.582, 11.605], [8.964, 4.426, 10.179], [5.201, 5.271, 15.181], [1.67, 0.915, 8.541], [10.326, 1.927, 6.054], [8.086, 10.448, 8.17], [2.078, 4.161, 10.119], [2.84, 7.755, 12.005], [1.65, 1.288, 21.102], [4.85, 0.688, 17.358], [1.455, 4.788, 24.785], [1.69, 0.054, 19.311], [8.461, 6.233, 23.255], [6.811, 1.566, 18.936], [6.377, 9.141, 18.793], [9.985, 8.687, 20.806], [1.867, 8.68, 17.935], [6.663, 1.296, 13.433], [6.704, 2.397, 22.779], [10.165, 2.109, 20.694], [1.449, 2.344, 24.723], [8.822, 3.766, 20.522], [3.204, 3.64, 24.362], [0.409, 5.249, 19.084], [6.705, 3.647, 24.366], [1.636, 6.294, 21.028], [4.958, 10.038, 24.782], [3.324, 2.764, 20.723], [10.202, 7.64, 22.764], [3.444, 8.109, 20.707], [8.362, 1.356, 21.199], [3.512, 9.706, 19.383], [7.551, 2.458, 17.194], [5.244, 0.158, 19.438], [6.708, 10.367, 22.969], [8.461, 10.045, 24.78], [7.022, 2.764, 20.574], [3.208, 5.111, 22.97], [7.523, 3.96, 18.452], [6.721, 7.887, 20.601], [10.205, 10.366, 22.958], [6.71, 6.352, 19.094], [3.203, 2.39, 22.774], [3.709, 7.112, 18.752], [4.959, 0.981, 23.26], [10.208, 8.894, 24.348], [1.456, 0.978, 23.247], [10.197, 2.394, 22.768], [1.631, 2.801, 16.705], [10.238, 0.047, 19.944], [8.134, 9.146, 21.069], [8.457, 2.352, 24.731], [4.959, 6.229, 23.258], [8.291, 6.388, 21.115], [3.21, 8.892, 24.352], [6.719, 7.645, 22.773], [3.212, 7.638, 22.769], [3.21, 10.363, 22.961], [4.952, 4.79, 24.79], [1.57, 8.954, 20.747], [5.148, 9.133, 21.06], [1.458, 7.597, 24.717], [4.951, 1.393, 21.077], [8.633, 5.543, 19.316], [3.69, 2.367, 17.054], [8.468, 7.601, 24.73], [6.708, 5.118, 22.976], [7.089, 7.708, 16.114], [8.456, 0.985, 23.253], [1.458, 6.224, 23.251], [4.967, 5.324, 19.148], [4.951, 2.347, 24.735], [4.652, 3.859, 17.806], [4.964, 7.598, 24.728], [8.458, 4.795, 24.787], [10.207, 5.112, 22.966], [4.862, 6.522, 21.012], [6.714, 8.895, 24.358], [10.204, 3.641, 24.358], [1.459, 10.038, 24.772], [4.356, 2.831, 15.22], [8.904, 6.123, 17.074], [8.527, 7.26, 16.047], [1.476, 5.035, 20.158], [0.917, 0.557, 17.414], [4.077, 8.389, 16.59], [0.48, 2.029, 17.372], [7.16, 0.445, 15.805], [0.39, 2.472, 18.852], [3.025, 7.73, 17.44], [9.552, 2.276, 16.824], [9.692, 7.507, 19.243], [7.383, 9.54, 13.777], [5.716, 3.659, 13.295], [5.47, 3.873, 14.862], [2.885, 4.643, 19.613], [5.973, 9.359, 16.733], [1.226, 3.78, 21.021], [9.08, 0.944, 14.178], [3.111, 1.736, 19.036], [7.704, 0.488, 14.318], [0.328, 7.232, 17.527], [5.214, 3.85, 20.514], [9.564, 8.363, 16.286], [8.2, 7.681, 12.286], [2.21, 6.603, 16.785]]}, "structure_after_r2SCAN": {"cell_angstrom": [10.5, 10.5, 30.0], "elements": "Si O Si O O O O O O Si O O O O Si Si O Si O Si O O O O Si O Si Si O O Si O O Si Si Si O O O Si O Si O O O Si Si Si Si O O O O O O O O O O O Si Si O O Si O O Si O O O O O O O Hf Hf O O Hf O O O Hf O O Hf O Hf O O Hf O Hf O O Hf Hf O O Hf O O Hf O O O O Hf Hf Hf O O O O O Hf O Hf O O O O O O O O Hf Hf O O O Hf Hf Hf O O O O O O Hf Hf O O O P P O O P O O P O O O O P O In O O O P In O O O O", "tags": "00010100001101010001111001111001111101100101001000011001000111011110001111212111112121212121211111221211212122221112212222211211122122121222122211111111111111111111111111", "positions_angstrom": [[9.522, 5.212, 6.432], [1.116, 10.161, 7.643], [8.882, 2.516, 6.426], [1.403, 9.869, 11.665], [2.77, 6.05, 5.6], [8.206, 3.337, 12.342], [8.828, 3.955, 5.649], [6.67, 3.954, 8.998], [2.35, 8.626, 5.718], [1.227, 9.735, 6.053], [0.349, 7.774, 12.971], [9.575, 5.584, 12.394], [7.623, 1.512, 6.159], [4.509, 8.344, 10.02], [9.323, 7.994, 6.372], [3.386, 4.431, 9.171], [2.025, 3.406, 5.338], [4.542, 7.228, 8.883], [2.175, 1.933, 7.388], [2.618, 0.341, 11.174], [7.338, 10.04, 10.996], [0.785, 1.889, 9.525], [2.393, 1.886, 11.581], [5.944, 7.46, 8.064], [6.15, 8.318, 6.684], [3.967, 10.2, 11.8], [9.405, 7.03, 13.032], [9.952, 8.211, 9.422], [2.767, 0.274, 9.546], [8.635, 5.38, 7.8], [1.447, 2.0, 5.931], [5.656, 8.307, 12.317], [6.214, 2.273, 10.938], [7.119, 9.0, 12.273], [9.389, 4.171, 11.674], [1.381, 2.841, 10.723], [1.71, 0.561, 5.21], [4.258, 3.104, 9.432], [8.819, 6.759, 14.528], [3.375, 7.465, 6.168], [9.518, 6.581, 5.59], [6.711, 2.794, 12.38], [7.717, 8.217, 6.264], [4.256, 5.763, 9.532], [3.365, 7.484, 7.794], [2.111, 4.739, 6.314], [1.319, 8.252, 11.757], [8.258, 4.146, 8.775], [6.875, 0.624, 7.325], [3.033, 4.495, 7.609], [9.944, 7.774, 7.878], [6.77, 3.694, 15.337], [0.246, 3.329, 11.739], [5.924, 9.937, 6.777], [8.842, 2.826, 8.023], [9.888, 9.832, 9.797], [4.935, 7.755, 5.713], [0.576, 4.932, 6.812], [10.242, 9.147, 5.684], [0.627, 7.618, 10.376], [8.252, 9.739, 9.664], [5.788, 2.675, 9.428], [5.98, 1.523, 8.317], [8.306, 8.085, 9.646], [4.245, 8.609, 11.583], [9.022, 4.439, 10.137], [5.344, 5.737, 14.76], [1.67, 0.915, 8.541], [10.326, 1.927, 6.054], [8.086, 10.448, 8.17], [2.088, 4.181, 10.111], [2.88, 7.78, 11.974], [1.758, 1.834, 20.778], [4.947, 1.194, 17.046], [1.571, 5.366, 24.462], [1.787, 0.566, 18.994], [8.576, 6.811, 22.932], [6.922, 1.997, 18.645], [6.467, 9.605, 18.497], [10.071, 9.237, 20.485], [1.972, 9.148, 17.592], [6.649, 1.554, 13.425], [6.819, 2.976, 22.456], [10.284, 2.66, 20.372], [1.564, 2.923, 24.399], [8.947, 4.318, 20.248], [3.32, 4.218, 24.038], [0.564, 5.784, 18.76], [6.821, 4.225, 24.042], [1.78, 6.841, 20.698], [5.074, 10.617, 24.458], [3.437, 3.289, 20.398], [10.318, 8.218, 22.441], [3.544, 8.631, 20.37], [8.484, 1.913, 20.873], [3.609, 10.21, 19.03], [7.612, 2.881, 16.916], [5.345, 0.648, 19.136], [6.824, 10.945, 22.645], [8.577, 10.623, 24.456], [7.135, 3.283, 20.221], [3.324, 5.689, 22.646], [7.588, 4.367, 18.229], [6.833, 8.414, 20.284], [10.32, 10.944, 22.635], [6.836, 6.822, 18.818], [3.319, 2.968, 22.451], [3.842, 7.618, 18.411], [5.074, 1.56, 22.936], [10.324, 9.472, 24.024], [1.572, 1.557, 22.924], [10.313, 2.972, 22.445], [1.689, 3.265, 16.354], [10.344, 0.592, 19.634], [8.225, 9.703, 20.738], [8.572, 2.93, 24.408], [5.074, 6.808, 22.935], [8.426, 6.969, 20.814], [3.325, 9.471, 24.029], [6.834, 8.224, 22.45], [3.328, 8.217, 22.446], [3.326, 10.941, 22.638], [5.068, 5.369, 24.466], [1.674, 9.489, 20.423], [5.242, 9.666, 20.742], [1.573, 8.175, 24.394], [5.05, 1.922, 20.745], [8.742, 6.033, 19.051], [3.755, 2.844, 16.751], [8.584, 8.18, 24.407], [6.823, 5.696, 22.653], [7.163, 8.009, 15.99], [8.572, 1.564, 22.93], [1.573, 6.803, 22.928], [5.09, 5.817, 18.836], [5.067, 2.926, 24.412], [4.747, 4.322, 17.508], [5.079, 8.176, 24.405], [8.573, 5.374, 24.463], [10.323, 5.69, 22.642], [4.972, 7.058, 20.69], [6.829, 9.473, 24.034], [10.319, 4.22, 24.034], [1.575, 10.617, 24.449], [4.35, 3.353, 14.914], [8.999, 6.455, 16.939], [8.583, 7.527, 15.87], [1.618, 5.573, 19.842], [0.968, 1.052, 17.122], [4.172, 8.861, 16.227], [0.534, 2.522, 17.038], [7.36, 0.784, 15.689], [0.426, 3.024, 18.499], [3.132, 8.204, 17.101], [9.606, 2.737, 16.472], [9.815, 8.031, 18.942], [7.248, 9.764, 13.73], [5.775, 3.96, 13.009], [5.523, 4.306, 14.548], [3.022, 5.175, 19.305], [6.064, 9.746, 16.459], [1.347, 4.329, 20.707], [9.141, 1.022, 13.842], [3.169, 2.26, 18.72], [7.758, 0.705, 14.162], [0.464, 7.651, 17.261], [5.326, 4.368, 20.209], [9.648, 8.621, 15.952], [8.292, 7.907, 12.278], [2.34, 7.057, 16.461]]}, "run_times": ["melt and quench of 2 cells with the learned potential PET-MAD, 64 runs (170 atoms): 2,141 to 4,055 s each on 4 vCPUs (AMD EPYC, Intel Xeon).", "r²SCAN relaxation, 128 runs (170 atoms): 120 to 1,456 s each on 16 vCPUs (AMD EPYC, Intel Xeon).", "HSE06 single point, 4 runs (170 atoms): 403 to 1,291 s each on 16 vCPUs (AMD EPYC, Intel Xeon)."]}